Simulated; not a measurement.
{"formula": "Y3Ru2Ga", "space_group": "P4/mmm", "property": "relaxed structure and formation energy", "method": {"name": "r²SCAN", "program": "dft", "known_error": "On alloys and other crystals with few anions or none in our tests, it missed measured formation enthalpies by 0.05 eV per atom and volumes by 1.5% on average. Its competing phases and elements may have used any of our builds. Put on one zero, their energies agreed within 0.13 meV per atom in nine of ten, but about one magnetic run in fifty ended in another state."}, "notes": ["A learned potential took the relaxation's first steps, and DFT finished it. No distortion of lower symmetry was looked for, except any that an order of spins or orbitals brings, so the crystal may be unstable against one.", "The hull is built from a list of measured and predicted phases of these elements, in the same method. Most of those were relaxed by a learned potential and then loosely by DFT, which in a few left the potential's cell as it was.", "In our tests the cohesive energies of 22 transition metals missed by 0.4 eV per atom on average, and a compound carries its elements' errors in proportion.", "The states at the Fermi level are averaged over about 0.1 eV.", "A label such as Y1 counts that element's sites, in the structure's order.", "The formation energy is relative to hcp Y (ferromagnetic in r²SCAN, unlike the real metal; the moments lower that metal by about 40 meV per Y atom), hcp Ru and α-Ga.", "Our list of phases has no other structure of this formula, so none was compared."], "values": {"formation_energy_eV_per_atom": -0.46, "energy_above_hull_meV_per_atom": 36, "cohesive_energy_eV_per_atom": 5.09, "band_gap_eV": 0.0, "states_at_fermi_level_per_eV_per_atom": 0.52, "unenhanced_sommerfeld_coefficient_mJ_per_K2_per_mol_of_atoms": 1.24, "density_g_per_cm3": 7.21, "volume_Å3_per_atom": 20.68, "magnetic_order": "none", "dimensions_of_bonding": 3, "is_polar": false, "nearest_neighbours_Å": {"Y–Ru": 2.92, "Y–Ga": 3.09}, "neighbours": {"Y1": "8 Ru at 2.99 Å and 6 Y (2 at 3.30 and 4 at 3.46 Å)", "Y2": "4 Ru at 2.92 Å, 4 Ga at 3.09 Å and 5 Y (1 at 3.30 and 4 at 3.46 Å)", "Ru": "8 Y (4 at 2.92 and 4 at 2.99 Å), 5 Ru (1 at 3.42 and 4 at 3.46 Å) and 1 Ga at 3.47 Å", "Ga": "8 Y at 3.09 Å, 4 Ga at 3.46 Å and 2 Ru at 3.47 Å"}, "lowest_mixture_of_other_formulas": [{"formula": "Y5Ru3Ga2", "space_group": "I2_13", "share_of_atoms": 0.833, "formation_energy_eV_per_atom": -0.531, "structure_is_by_analogy": true}, {"formula": "Y3Ru2", "space_group": "I4/mmm", "share_of_atoms": 0.104, "formation_energy_eV_per_atom": -0.331, "structure_is_by_analogy": true}, {"formula": "YRu2", "space_group": "P6_3/mmc", "share_of_atoms": 0.062, "formation_energy_eV_per_atom": -0.314, "structure_is_from": "the Materials Project"}], "energy_above_that_mixture_meV_per_atom": 36}, "structure": {"cell": {"a": 3.461, "c": 10.36}, "sites": [["Y", "1a", 0, 0, 0], ["Y", "2g", 0, 0, 0.3187], ["Ru", "2h", 0.5, 0.5, 0.1652], ["Ga", "1d", 0.5, 0.5, 0.5]], "relaxed_in": "r²SCAN", "before_relaxation": {"source": "a calculated one from the Alexandria database", "space_group": "P4/mmm", "cell": {"a": 3.476, "c": 10.435}, "sites": [["Y", "1a", 0, 0, 0], ["Y", "2g", 0, 0, 0.3196], ["Ru", "2h", 0.5, 0.5, 0.1664], ["Ga", "1d", 0.5, 0.5, 0.5]]}}, "notes_on_the_results": {"notes": ["No lower state came from starting with parallel or opposed spins."]}, "run_times": {"relaxation_and_ground_state": ["The learned potential PET-MAD, first guess at the structure, which DFT may not use (6 atoms): 14 s on 4 vCPUs (AMD EPYC).", "r²SCAN single point, 11 runs: from 6 s (6 atoms, 256 k-points, light settings) to 23 s (12 atoms, 128 k-points, spin-polarised, light settings) on 4 vCPUs (AMD EPYC), summing to 2.5 min.", "r²SCAN relaxation (6 atoms, 324 k-points, 5 steps): 16 s on 4 vCPUs (AMD EPYC).", "r²SCAN relaxation (6 atoms, 726 k-points, 4 steps): 11 s on 16 vCPUs (AMD EPYC).", "r²SCAN single point with band energies (6 atoms, 384 k-points, bands at 168 k-points): 15 s on 4 vCPUs (AMD EPYC).", "Together these used 16 vCPU-minutes."]}}